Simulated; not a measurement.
{"fragment": "SiH2N(CH3)2", "formula": "SiC2H8N", "face": "NiSi(111)", "about": "Part of a network of reactions for the thermal atomic layer deposition of NiSi on itself. The slab was cut from the crystal at rev-vdW-DF2's lattice (a = 5.156, b = 3.364, c = 5.600 Å), and is 8.2 Å thick, with its lowest 57% of atoms held and Ni and Si outermost. In rev-vdW-DF2 it had the lowest surface energy, by only 1 to 3%, of 39 endings of 9 low-index faces that aren't polar, each in its smallest cell, at chemical potentials midway between those of the film's equilibria with its two neighbouring solids. In rev-vdW-DF2's tests of this slab with Cl, CO and an adatom, a finer k-mesh than the energies' moved an energy of adsorption by up to 0.01 eV (0.8%), a wider cell (where the site was the same) by 0.009 eV (0.7%), and more held layers by 0.03 eV (2.3%), where the percentages are of those energies' mean size.", "method": "Plane-wave PAW DFT. rev-vdW-DF2 made the structures and vibrations, from starts that learned potentials proposed, and r²SCAN+rVV10, optB88-vdW and RPBE are single points on those structures. optB88-vdW is close kin to rev-vdW-DF2, so their agreement shows little, and RPBE has no dispersion, so it binds large fragments too weakly. A star marks what is adsorbed. Each fragment is alone in its cell on a clean face, where a film that grows is crowded and rough. Energies are electronic, with no zero-point energy unless they say so. The slab is Ni42Si48, with its lowest 51 atoms held, in a cell of 1.16 nm² by 25 Å, with a dipole correction. Its k-mesh is 2×2 shifted for structures and 3×3 shifted for energies, which are extrapolated from a Gaussian smearing of 0.2 eV. Each energy had a search for lower electronic states. rev-vdW-DF2's also tested for a magnet, and the other methods have spin only where it found one. Free molecules and solids were relaxed in rev-vdW-DF2 too, in cells and meshes of their own, and each method has one cutoff for them and the slab. Atoms count as bonded within 1.22 times the sum of their covalent radii plus 0.1 Å, and hollows of different stacking aren't told apart. Wavenumbers are with the slab held still, so by the reduced mass the stretch of a bond to one of its atoms is too low, by up to about half where that atom is much the lighter.", "search": "The learned potential PET-MAD relaxed 112 starts, which were made by docking it at random sites. It then tried 64 changes to the lowest. Another learned potential relaxed 144 more starts. DFT relaxed 5 of the proposed structures.", "known_errors": ["Against 9 binding energies of H, O and small molecules on Ru, Rh and Ir, derived from measurements, the mean absolute error was 0.33 eV (29% of the mean size) in rev-vdW-DF2, 0.49 (43%) in r²SCAN+rVV10, 0.33 (29%) in optB88-vdW and 0.29 (25%) in RPBE. In rev-vdW-DF2, all of them were too strong. RPBE's error is mostly that of NH₃ and two alkanes, which it binds too weakly or not at all. In rev-vdW-DF2, 7 differences between them of over 0.2 eV (0.61 on average) were 25% off, and 100% had the right sign. So rev-vdW-DF2 missed our pass mark (0.2 eV and 25%, with differences under 50% off and 85% right in sign). Trends between faces are barely tested. No measured case had a halogen, a precursor or a large ligand, or was on Mo or a compound.", "A random 75 early fragments were searched again, about three times as hard and from another seed. In rev-vdW-DF2 that found a state over 0.1 eV lower (3% of a mean formation energy) in 6 of them, by at most 0.8 eV. The larger ones among them had had about 50 to 65 starts on PET-MAD, where later ones have 112."], "first_starts_that_became_something_else_on_PET-MAD": {"SiHN(CH3)2* + H*": 4}, "formation_energy_eV": {"reaction": "2 CH4(g) + NH3(g) + SiH4(g) → SiH2N(CH3)2* + 3.5 H2(g)", "rev-vdW-DF2": -0.12, "r²SCAN+rVV10": -0.1, "optB88-vdW": -0.12, "RPBE": 1.43, "range": "1.55 eV, 350% of their mean size (0.02 eV without RPBE)", "signs": "differ, but only by RPBE's"}, "in_rev-vdW-DF2": {"bonded": "N to 1 Si; Si to 1 Ni and 1 Si", "bonds_to_the_slab_Å": {"N5–Si(s)": [1.95], "Si10–Ni(s)": [2.24], "Si10–Si(s)": [2.75]}, "own_bonds_Å": {"C1–N5": 1.49, "N5–C6": 1.49, "N5–Si10": 1.91, "Si10–H11": 1.5, "Si10–H12": 1.5}, "bader_charge_e": -0.12, "bader_charges_e": {"C1": 0.28, "N5": -1.51, "C6": 0.28, "Si10": 1.96}, "work_function_eV": {"clean": 4.92, "with_it": 4.08}, "d_band_centre_of_the_bonded_atoms_when_clean_eV": -2.02, "largest_move_of_a_slab_atom_Å": 0.13, "poses_and_their_eV_above_it_on_the_structures_mesh": [["N to 1 Si; Si to 1 Ni and 1 Si", 0.0], ["N to 1 Si; Si to 1 Ni and 1 Si", 0.16], ["N to 1 Si; Si to 1 Si", 0.22], ["N to 1 Si; Si to 1 Si", 0.27]], "structure_Å": "C1 0.00 0.00 2.64; H2 -0.11 1.07 2.42; H3 -0.07 -0.18 3.72; H4 0.98 -0.33 2.28; N5 -1.08 -0.77 1.96; C6 -2.40 -0.31 2.48; H7 -2.42 -0.44 3.57; H8 -2.54 0.75 2.23; H9 -3.21 -0.89 2.03; Si10 -0.77 -2.65 2.03; H11 0.36 -2.74 3.01; H12 -1.99 -3.11 2.79; Si(s) -0.90 -0.77 0.02; Ni(s) -0.35 -3.06 -0.13"}, "run_times": ["a search for a fragment's poses with the learned potential PET-MAD (102 atoms): 751 s on 16 vCPUs (AMD EPYC).", "relaxations with a learned potential, and not DFT (102 atoms): 29 s on one shared H100.", "rev-vdW-DF2 relaxation of a slab, 6 runs (90 to 102 atoms): 40 to 359 s each on 16 vCPUs (AMD EPYC, Intel Xeon).", "rev-vdW-DF2 single point on a slab, with a search for lower electronic states, 3 runs (90 to 102 atoms): 27 to 391 s each on 16 vCPUs (AMD EPYC).", "r²SCAN+rVV10 single point on a slab, with a search for lower electronic states, 2 runs (90 to 102 atoms): 126 to 242 s each on 16 vCPUs (AMD EPYC).", "optB88-vdW single point on a slab, with a search for lower electronic states, 2 runs (90 to 102 atoms): 44 to 97 s each on 16 vCPUs (AMD EPYC).", "RPBE single point on a slab, with a search for lower electronic states, 2 runs (90 to 102 atoms): 29 to 67 s each on 16 vCPUs (AMD EPYC).", "rev-vdW-DF2 force constants of an adsorbate by finite differences in the DFT code, 2 runs (102 atoms): 756 to 784 s each on 16 vCPUs (AMD EPYC)."]}